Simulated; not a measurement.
{"material": "YRh on diamond(111)", "family": "contacts to diamond", "design": {"semiconductor": "diamond", "face": "(111)", "contact": "YRh", "termination": null}, "name": "YRh on diamond(111)", "semiconductor": "diamond", "semiconductor_face": "(111)", "contact": "YRh", "contact_structure": "relaxed from COD 2310893", "contact_space_group": "Pm-3m", "spin": "none, so any magnetic order is left out", "terminating_element": null, "segregated_element": null, "method": "Periodic cells of alternating semiconductor and contact, each with two interfaces and its own orientation of the contact, which takes the strain. The learned potential PET-MAD chose each cell's endings and arrangement. Our DFT code then relaxed all but the semiconductor's middle in r²SCAN (PAW, 480 eV). A barrier joins r²SCAN's Fermi level to the bulk's HSE06 band edges through the electrostatic potential in that middle, with spin–orbit coupling in the valence edge. It and the interface energy are means of the cell's two interfaces. The interface energy is against the bulk semiconductor and the strained contact, whose strain energy is the learned potential's, at the chemical potentials given, which are in the middle of any range that is left free, and against the pure element for any added atoms. That with no reservoir has each cell at the potentials that favour it least, of those that the two crystals allow. A relaxation has settled once its forces are under 0.12 eV/Å and the next step promises under 0.03 eV, or once they are under 0.35 eV/Å and two steps have gained under 0.03 eV.", "check_against_measurements": {"summary": "This method failed its comparison with measurements on such contacts. Against published hole barriers of 38 contacts on bare or terminated diamond, it was 0.62 eV off (root mean square), and 0.31 eV too high on average. The difference between two contacts or terminations was 0.66 eV off, which ties with the 0.67 eV of predicting none. Compounds and interface energies are unchecked. That comparison came before terminated faces were made to keep their order, and a rerun of most of those cases was no better. The calculated gap is 5.30 eV, against a measured 5.47 (as quoted by Baumann and Nemanich, Journal of Applied Physics 83, 2072, 1998). So these values are this method's, and aren't known to be a real contact's.", "properties": {}}, "notes": ["every interface is clean and at 0 K; the search lets the outer 3 to 4 Å of each crystal mix, which for a reactive metal can take up most or all of the contact, as that may be only 11 Å thick", "the search is short and can miss the lowest arrangement, and the barriers have no image lowering or band bending", "the k-mesh is shifted to leave out the zone's centre, so states at a band's very edge aren't sampled; a negative barrier means that the Fermi level lies in the band, and its size is rough", "VASP supplied the band edges' small steps from the k-mesh to the true extrema, and the spin–orbit shift"], "caution": "Some of these results are doubtful; see the notes after them.", "electron_barrier_eV": 4.69, "hole_barrier_eV": 0.6, "hse06_band_gap_eV": 5.3, "interface_energy_J_per_m2": 2.81, "interface_energy_with_no_reservoir_J_per_m2": 3.14, "values_are": "means over the cells", "cells_without_a_result": 0, "barrier_standard_error_eV": 0.1, "barrier_standard_error_is": "from the 0.14 eV by which such a contact's cells usually scatter", "chemical_potentials_against_the_elements_eV": {"C": 0.0, "Y": -0.89, "Rh": -0.89}, "cells": [{"contact_face": "(111)", "contact_strains_percent": [4.2, 4.2], "area_angstrom2": 22.0, "formula": "C70Rh6Y7", "electron_barrier_eV": 4.73, "hole_barrier_eV": 0.57, "interface_energy_J_per_m2": 2.84, "rough_electron_barriers_at_the_semiconductors_upper_and_lower_faces_from_the_field_in_its_middle_eV": [4.8, 4.66], "k_mesh": [6, 6, 1], "largest_force_eV_per_angstrom": 0.285, "relaxation_settled": true, "thickest_mixed_layer_angstrom": 0.0, "contact_atoms": 13, "contact_atoms_over_3.6_angstrom_from_the_semiconductors": 7, "structure_from_the_learned_potential": {"lattice_angstrom": [[5.035, 0.0, 0.0], [-2.518, 4.361, 0.0], [-2.562, 1.522, 30.532]], "species": ["Rh", "Y", "Rh", "Y", "C", "C", "C", "C", "C", "C", "C", "C", "C", "C", "C", "C", "C", "C", "C", "C", "C", "C", "C", "C", "C", "C", "C", "C", "C", "C", "C", "C", "C", "C", "C", "C", "C", "C", "C", "C", "C", "C", "C", "C", "C", "C", "C", "C", "C", "C", "C", "C", "C", "C", "C", "C", "C", "C", "C", "C", "C", "C", "C", "C", "C", "C", "C", "C", "C", "C", "C", "C", "C", "C", "Y", "Rh", "Y", "Rh", "Y", "Rh", "Y", "Rh", "Y"], "cartesian_positions_angstrom": [[1.253, 0.687, -13.482], [3.775, 2.157, -12.494], [1.254, 3.621, -11.444], [1.255, 0.714, -10.738], [2.979, 2.634, -10.014], [-0.46, 2.634, -10.024], [3.777, 1.248, -10.014], [2.554, 2.871, -8.512], [-0.049, 2.866, -8.52], [3.774, 0.758, -8.512], [1.258, 0.718, -8.394], [1.251, 3.614, -8.105], [0.002, 1.436, -7.934], [2.512, 1.438, -7.932], [-1.263, 3.631, -7.937], [1.252, 3.635, -6.47], [2.522, 1.456, -6.4], [-1.264, 3.622, -6.403], [-0.01, 1.456, -6.404], [2.518, -0.005, -5.915], [2.507, 4.357, -5.919], [1.255, 2.187, -5.914], [3.775, 2.175, -5.882], [1.257, 2.184, -4.366], [2.507, 4.354, -4.37], [2.517, -0.006, -4.37], [3.773, 2.174, -4.354], [1.253, 0.725, -3.861], [-0.002, 2.904, -3.849], [3.772, 0.72, -3.845], [2.515, 2.904, -3.851], [1.259, 0.727, -2.313], [0.0, 2.907, -2.313], [3.777, 0.727, -2.313], [2.518, 2.907, -2.313], [2.518, 1.454, -1.799], [1.259, 3.634, -1.799], [0.0, 1.454, -1.799], [-1.259, 3.634, -1.799], [2.518, 1.454, -0.257], [1.259, 3.634, -0.257], [0.0, 1.454, -0.257], [-1.259, 3.634, -0.257], [-1.259, 2.18, 0.257], [-2.518, 4.361, 0.257], [1.259, 2.18, 0.257], [0.0, 4.361, 0.257], [-1.259, 2.18, 1.799], [-2.518, 4.361, 1.799], [1.259, 2.18, 1.799], [0.0, 4.361, 1.799], [0.0, 2.907, 2.313], [1.259, 0.727, 2.313], [2.518, 2.907, 2.313], [3.777, 0.727, 2.313], [0.007, 2.91, 3.859], [1.26, 0.725, 3.835], [2.52, 2.909, 3.862], [3.779, 0.722, 3.86], [-1.254, 3.641, 4.354], [2.513, 1.449, 4.347], [0.009, 1.45, 4.35], [1.263, 3.632, 4.413], [2.525, 1.458, 5.879], [-1.252, 3.627, 5.887], [-0.007, 1.458, 5.883], [1.264, 3.63, 6.052], [3.776, 2.179, 6.34], [0.045, 0.024, 6.456], [2.484, 0.026, 6.458], [1.259, 2.129, 6.458], [0.461, 0.268, 7.959], [1.257, 1.649, 7.961], [2.059, 0.264, 7.96], [3.771, 2.184, 8.686], [1.253, 3.63, 9.387], [1.241, 0.736, 10.435], [3.732, 2.197, 11.428], [1.225, 3.65, 12.309], [1.211, 0.748, 13.271], [3.734, 2.202, 14.237], [1.21, 3.655, 15.203], [1.213, 0.758, 16.163]]}, "structure_relaxed_in_r2scan": {"lattice_angstrom": [[5.035, 0.0, 0.0], [-2.518, 4.361, 0.0], [-2.592, 1.512, 30.525]], "species": ["Rh", "Y", "Rh", "Y", "C", "C", "C", "C", "C", "C", "C", "C", "C", "C", "C", "C", "C", "C", "C", "C", "C", "C", "C", "C", "C", "C", "C", "C", "C", "C", "C", "C", "C", "C", "C", "C", "C", "C", "C", "C", "C", "C", "C", "C", "C", "C", "C", "C", "C", "C", "C", "C", "C", "C", "C", "C", "C", "C", "C", "C", "C", "C", "C", "C", "C", "C", "C", "C", "C", "C", "C", "C", "C", "C", "Y", "Rh", "Y", "Rh", "Y", "Rh", "Y", "Rh", "Y"], "cartesian_positions_angstrom": [[1.289, 0.694, -13.516], [3.786, 2.164, -12.487], [1.25, 3.628, -11.473], [1.256, 0.72, -10.732], [2.982, 2.632, -10.018], [-0.47, 2.633, -10.013], [3.773, 1.263, -10.022], [2.558, 2.884, -8.508], [-0.036, 2.886, -8.506], [3.777, 0.776, -8.513], [1.254, 0.726, -8.408], [1.262, 3.64, -8.112], [0.004, 1.451, -7.935], [2.51, 1.447, -7.938], [-1.258, 3.64, -7.937], [1.262, 3.626, -6.471], [2.524, 1.456, -6.407], [-1.258, 3.621, -6.407], [-0.006, 1.455, -6.404], [2.525, -0.007, -5.926], [2.514, 4.354, -5.921], [1.259, 2.181, -5.913], [3.776, 2.176, -5.889], [1.26, 2.187, -4.363], [2.511, 4.357, -4.372], [2.528, -0.005, -4.378], [3.779, 2.181, -4.357], [1.263, 0.721, -3.867], [0.0, 2.911, -3.849], [3.777, 0.725, -3.852], [2.521, 2.909, -3.85], [1.259, 0.727, -2.313], [0.0, 2.907, -2.313], [3.777, 0.727, -2.313], [2.518, 2.907, -2.313], [2.518, 1.454, -1.799], [1.259, 3.634, -1.799], [0.0, 1.454, -1.799], [-1.259, 3.634, -1.799], [2.518, 1.454, -0.257], [1.259, 3.634, -0.257], [0.0, 1.454, -0.257], [-1.259, 3.634, -0.257], [-1.259, 2.18, 0.257], [-2.518, 4.361, 0.257], [1.259, 2.18, 0.257], [0.0, 4.361, 0.257], [-1.259, 2.18, 1.799], [-2.518, 4.361, 1.799], [1.259, 2.18, 1.799], [0.0, 4.361, 1.799], [0.0, 2.907, 2.313], [1.259, 0.727, 2.313], [2.518, 2.907, 2.313], [3.777, 0.727, 2.313], [0.001, 2.909, 3.86], [1.26, 0.728, 3.84], [2.515, 2.907, 3.861], [3.774, 0.725, 3.862], [-1.26, 3.64, 4.349], [2.512, 1.451, 4.352], [0.005, 1.451, 4.35], [1.259, 3.633, 4.411], [2.524, 1.457, 5.881], [-1.262, 3.626, 5.879], [-0.007, 1.458, 5.881], [1.257, 3.635, 6.059], [3.775, 2.18, 6.351], [0.04, 0.024, 6.455], [2.472, 0.025, 6.45], [1.26, 2.132, 6.451], [0.465, 0.27, 7.964], [1.256, 1.641, 7.961], [2.046, 0.27, 7.961], [3.772, 2.182, 8.677], [1.258, 3.633, 9.416], [1.241, 0.736, 10.431], [3.735, 2.201, 11.46], [1.225, 3.652, 12.303], [1.222, 0.748, 13.291], [3.736, 2.204, 14.234], [1.215, 3.661, 15.178], [1.212, 0.756, 16.165]]}}, {"contact_face": "(111)", "contact_strains_percent": [4.2, 4.2], "area_angstrom2": 22.0, "formula": "C62Rh6Y7", "electron_barrier_eV": 4.66, "hole_barrier_eV": 0.64, "interface_energy_J_per_m2": 2.78, "k_mesh": [6, 6, 1], "largest_force_eV_per_angstrom": 0.28, "relaxation_settled": true, "thickest_mixed_layer_angstrom": 0.0, "contact_atoms": 13, "contact_atoms_over_3.6_angstrom_from_the_semiconductors": 7, "structure_from_the_learned_potential": {"lattice_angstrom": [[5.035, 0.0, 0.0], [-2.518, 4.361, 0.0], [1.188, 0.668, 28.503]], "species": ["Rh", "Y", "Rh", "Y", "C", "C", "C", "C", "C", "C", "C", "C", "C", "C", "C", "C", "C", "C", "C", "C", "C", "C", "C", "C", "C", "C", "C", "C", "C", "C", "C", "C", "C", "C", "C", "C", "C", "C", "C", "C", "C", "C", "C", "C", "C", "C", "C", "C", "C", "C", "C", "C", "C", "C", "C", "C", "C", "C", "C", "C", "C", "C", "C", "C", "C", "C", "Y", "Rh", "Y", "Rh", "Y", "Rh", "Y", "Rh", "Y"], "cartesian_positions_angstrom": [[-1.377, 3.567, -11.465], [1.203, 2.152, -10.44], [3.752, 0.725, -9.342], [-1.281, 3.632, -8.732], [2.063, 1.721, -7.945], [1.256, 3.12, -7.941], [0.457, 1.725, -7.941], [1.256, 3.596, -6.439], [2.473, 1.48, -6.443], [0.041, 1.482, -6.444], [-1.253, 3.641, -6.402], [-0.011, 4.363, -5.957], [-1.263, 2.2, -5.959], [-2.507, 4.357, -5.962], [1.258, 2.19, -5.817], [3.77, 2.173, -4.38], [2.51, 4.363, -4.38], [2.525, 0.007, -4.379], [1.254, 2.182, -4.334], [1.258, 0.723, -3.858], [-0.01, 2.912, -3.861], [3.775, 0.73, -3.862], [2.517, 2.909, -3.856], [1.259, 0.727, -2.313], [0.0, 2.907, -2.313], [3.777, 0.727, -2.313], [2.518, 2.907, -2.313], [2.518, 1.454, -1.799], [1.259, 3.634, -1.799], [0.0, 1.454, -1.799], [-1.259, 3.634, -1.799], [2.518, 1.454, -0.257], [1.259, 3.634, -0.257], [0.0, 1.454, -0.257], [-1.259, 3.634, -0.257], [-1.259, 2.18, 0.257], [-2.518, 4.361, 0.257], [1.259, 2.18, 0.257], [0.0, 4.361, 0.257], [-1.259, 2.18, 1.799], [-2.518, 4.361, 1.799], [1.259, 2.18, 1.799], [0.0, 4.361, 1.799], [0.0, 2.907, 2.313], [1.259, 0.727, 2.313], [2.518, 2.907, 2.313], [3.777, 0.727, 2.313], [0.001, 2.908, 3.856], [1.263, 0.725, 3.854], [2.514, 2.907, 3.855], [3.774, 0.724, 3.859], [0.004, 1.451, 4.338], [2.517, 1.462, 4.376], [1.268, 3.628, 4.381], [-1.27, 3.629, 4.378], [0.002, 1.454, 5.818], [1.248, 3.641, 5.96], [2.515, 1.439, 5.963], [-1.248, 3.642, 5.965], [0.006, 4.361, 6.406], [1.217, 2.161, 6.436], [-0.005, 0.052, 6.443], [-1.216, 2.154, 6.44], [-0.005, 0.53, 7.942], [0.807, 1.924, 7.944], [-0.806, 1.917, 7.942], [-0.036, 4.34, 8.736], [2.483, 2.881, 9.344], [-0.092, 1.389, 10.436], [-0.194, 4.229, 11.465], [2.364, 2.796, 12.313], [-0.197, 1.317, 13.281], [-0.183, 4.232, 14.25], [2.32, 2.771, 15.22], [-0.17, 1.336, 16.184]]}, "structure_relaxed_in_r2scan": {"lattice_angstrom": [[5.035, 0.0, 0.0], [-2.518, 4.361, 0.0], [1.241, 0.645, 28.426]], "species": ["Rh", "Y", "Rh", "Y", "C", "C", "C", "C", "C", "C", "C", "C", "C", "C", "C", "C", "C", "C", "C", "C", "C", "C", "C", "C", "C", "C", "C", "C", "C", "C", "C", "C", "C", "C", "C", "C", "C", "C", "C", "C", "C", "C", "C", "C", "C", "C", "C", "C", "C", "C", "C", "C", "C", "C", "C", "C", "C", "C", "C", "C", "C", "C", "C", "C", "C", "C", "Y", "Rh", "Y", "Rh", "Y", "Rh", "Y", "Rh", "Y"], "cartesian_positions_angstrom": [[-1.28, 3.652, -11.443], [1.253, 2.188, -10.41], [3.784, 0.725, -9.377], [-1.255, 3.633, -8.677], [2.056, 1.719, -7.946], [1.26, 3.1, -7.945], [0.462, 1.718, -7.945], [1.257, 3.585, -6.44], [2.475, 1.479, -6.44], [0.042, 1.478, -6.439], [-1.259, 3.634, -6.387], [-0.006, 4.359, -5.965], [-1.259, 2.187, -5.964], [-2.513, 4.356, -5.966], [1.258, 2.18, -5.81], [3.777, 2.171, -4.38], [2.508, 4.367, -4.383], [2.526, 0.005, -4.381], [1.259, 2.181, -4.326], [1.258, 0.72, -3.856], [-0.006, 2.911, -3.855], [3.776, 0.727, -3.859], [2.524, 2.912, -3.856], [1.259, 0.727, -2.313], [0.0, 2.907, -2.313], [3.777, 0.727, -2.313], [2.518, 2.907, -2.313], [2.518, 1.454, -1.799], [1.259, 3.634, -1.799], [0.0, 1.454, -1.799], [-1.259, 3.634, -1.799], [2.518, 1.454, -0.257], [1.259, 3.634, -0.257], [0.0, 1.454, -0.257], [-1.259, 3.634, -0.257], [-1.259, 2.18, 0.257], [-2.518, 4.361, 0.257], [1.259, 2.18, 0.257], [0.0, 4.361, 0.257], [-1.259, 2.18, 1.799], [-2.518, 4.361, 1.799], [1.259, 2.18, 1.799], [0.0, 4.361, 1.799], [0.0, 2.907, 2.313], [1.259, 0.727, 2.313], [2.518, 2.907, 2.313], [3.777, 0.727, 2.313], [0.001, 2.912, 3.856], [1.263, 0.724, 3.856], [2.515, 2.907, 3.859], [3.772, 0.725, 3.856], [0.0, 1.454, 4.334], [2.517, 1.463, 4.378], [1.266, 3.631, 4.38], [-1.268, 3.628, 4.377], [0.002, 1.454, 5.819], [1.254, 3.638, 5.963], [2.52, 1.446, 5.962], [-1.252, 3.638, 5.96], [0.001, 4.361, 6.385], [1.222, 2.158, 6.44], [0.001, 0.046, 6.44], [-1.218, 2.159, 6.44], [-0.0, 0.534, 7.943], [0.8, 1.916, 7.946], [-0.794, 1.912, 7.942], [-0.015, 4.356, 8.675], [2.497, 2.903, 9.375], [-0.021, 1.434, 10.408], [-0.019, 4.324, 11.442], [2.492, 2.87, 12.277], [-0.031, 1.409, 13.276], [-0.031, 4.31, 14.212], [2.485, 2.849, 15.15], [-0.032, 1.39, 16.148]]}}], "notes_on_the_results": {"notes": ["at hole barriers under 0.59 eV the Fermi level is inside r²SCAN's own valence band, whose holes may hold the barrier up", "the search could add or remove atoms at the chemical potentials given, as if from a reservoir, and the interface energy includes what that gained; had the two crystals been their only source, with pure elements left over, the same cells would give 3.14 J/m², or less if those elements reacted in turn"]}, "run_times": ["structure search with the learned potential PET-MAD, 2 runs (75 to 83 atoms): 386 to 449 s each on 16 vCPUs (Intel Xeon).", "r²SCAN relaxation in our DFT code, 2 runs (75 to 83 atoms): 119 to 172 s each on 16 vCPUs (AMD EPYC).", "r²SCAN single point in our DFT code (83 atoms): 64 s on 16 vCPUs (AMD EPYC).", "r²SCAN single point in our DFT code (75 atoms): 23 s on 16 vCPUs (AMD EPYC)."]}